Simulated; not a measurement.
{"formula": "Pb3GeO5", "space_group": "P2_1", "property": "point defect", "of": {"defect": "Pr on Pb's site", "site": ["Pb", "2a", 0.0146, 0.7332, 0.4953]}, "method": {"name": "r²SCAN supercell at one k-point, searched from several starting structures in PBEsol, relaxed in VASP, given its energies by single points in our DFT code, corrected for its size, and set against HSE06's band edges, with the 4f electrons of Pr held in the core, as many as Pr³⁺ has", "program": "VASP 6.6.1 for the supercells' structures, with our DFT code for their energies, our DFT code for the band edges and the permittivity, and pydefect 0.10.1 for the correction", "known_error": "This sort of defect wasn't checked systematically, but donors' levels deeper than 0.1 eV were 0.4 eV from measured ones on average, and anion vacancies' 0.6 eV; any level at which the 4f shell of Pr gains or loses an electron is missing, and so is any charge that needs one; formation energies were 0.5 eV off for Schottky and Frenkel pairs, nearly all in halides, and a like calculation of neutral oxygen vacancies was 0.8 eV off. All those tests but the oxygen vacancies' had VASP's energies for the supercells, and not our DFT code's. The cells weren't relaxed again in our DFT code, which would usually change the energies only slightly."}, "notes": ["The competing phases have Pr only as trivalent, so a real phase with another valence could raise the defect's least cost.", "Only the nearest neighbours are listed, so longer bonds may be left out. In such a compound of Pb, HSE06's gap may be too wide as well as too narrow, and the levels' depths err with it. The edges' error also passes into the formation energies of charged states, and of those with a shallow or localised carrier.", "The remaining notes are on the crystal's structure and ground state.", "The gap in r²SCAN is typically 20 to 30% too narrow, by our tests.", "With spin–orbit coupling a gap in r²SCAN is usually too narrow, so it needn't be nearer the real one than the gap without."], "caution": "Some of these results are doubtful; see the notes after them.", "structure": {"cell": {"a": 5.314, "b": 10.552, "c": 5.543, "beta": 93.17}, "sites": [["Pb", "2a", 0.0058, 0, 0.019], ["Pb", "2a", 0.0146, 0.7332, 0.4953], ["Pb", "2a", 0.476, 0.2487, 0.0526], ["Ge", "2a", 0.4758, 0.0082, 0.5536], ["O", "2a", 0.1248, 0.6936, 0.8933], ["O", "2a", 0.2, 0.5434, 0.4029], ["O", "2a", 0.3332, 0.0691, 0.8109], ["O", "2a", 0.3296, 0.0904, 0.3058], ["O", "2a", 0.4265, 0.8446, 0.5323]], "relaxed_in": "r²SCAN", "starting_structure": "a measured one from the Crystallography Open Database"}, "values": {"host_band_gap_eV": 3.31, "stable_charges": [1, 0], "further_charges_may_be_stable": true, "transition_levels": [{"charges": "+1/0", "above_valence_band_eV": 3.27, "below_conduction_band_eV": 0.03, "kind": "shallow donor"}], "formation_energy_with_fermi_level_at_valence_band_top_eV": {"+1": -1.41, "0": 1.87}, "formation_energy_with_fermi_level_in_mid_gap_eV": 0.25, "growth_for_these_energies": {"favours_the_defect": "most", "chemical_potentials_from_elements_at_0_K_eV": {"Pr": -5.6, "Pb": 0.0}, "in_equilibrium_with": ["elemental Pb", "solid PbO from the Materials Project", "solid Pr₂Ge₂O₇ (structure by analogy)"]}}, "ground_state": {"method": "r²SCAN", "program": "our DFT code", "energy_above_hull_meV_per_atom": 0, "magnetic_order": "none"}, "notes_on_the_results": {"notes": ["Charges from +1 to −1 were calculated, in a supercell of 72 atoms whose images lie 11.1 Å apart. There, at one mean-value k-point, away from Γ, VASP relaxed ten defect structures with PBEsol, and then, with r²SCAN, the best at each charge that the defect held. A relaxation stops, often at its first step in the second functional, once it is predicted to gain under 4 meV more in the first or 8 meV in the second, and that gain is counted. One that runs out of steps may have up to 50 meV left. The size correction (after Kumagai and Oba) uses a static permittivity of 12 to 28 by axis. Of three sites it is on the one that is lowest at a charge of +1, by 0.36 and 0.72 eV in PBEsol. Its other charges were started only there, and on another site its levels may differ.", "Aligned by the mean electrostatic potential, HSE06's valence-band top lies 0.41 eV below r²SCAN's, and its conduction-band bottom 0.14 eV above r²SCAN's, whose gap is 2.76 eV with the supercell's settings. These values leave out spin–orbit coupling, which narrows the ground state's gap by 0.17 eV. Unless it is said below, a deep level stays put while those edges move, so its depth changes by that edge's shift.", "The formation energies and levels are from single points in our DFT code with r²SCAN, at the same k-point, on the structures that VASP relaxed: the perfect cell's and the defect's at a charge of +1. The elements' energies are our DFT code's too, as the chemical potentials are. The structures, the spins, the orbitals that decide which states count and the band masses are VASP's. So are r²SCAN's own gap and band edges above. Our DFT code holds the 4f electrons of Pr in the core too, with an f projector that was set by agreement with VASP.", "The level (+1/0) is shallow: no deeper state of its electron was found by a search that began in PBEsol, and a hydrogen-like model with a calculated band mass of 0.8 free-electron masses binds it by roughly 0.033 eV.", "At a charge of +1, it has 6 O at 2.33 to 2.60 Å, where Pb had 4 O at 2.29 to 2.66 Å.", "The 4f electrons of Pr are held in the core, so any band edge, level or trapping that they would bring is left out. At a charge of −1 the extra electrons spread widely from each of the search's usual starting structures that settled in PBEsol, whose conduction band lies too low. So three distorted starting structures were relaxed again at a k-point where that band lies 0.26 eV higher. None gave a settled structure with those electrons localised in the gap. A DX centre isn't ruled out.", "O₂ is taken as no richer than at 1000 K and 1 bar, and all else is at 0 K. With the Fermi level less than 1.41 eV above the valence-band top its energy is below zero, so it would form until it had pushed the Fermi level back.", "The remaining notes are on the crystal's structure and ground state.", "Learned potentials relaxed some other structures of this formula and put them higher, and DFT didn't calculate them, so one may still be lower."]}, "run_times": {"this_property": ["Our DFT code, r²SCAN single point (18 atoms, 36 k-points): 20 s on 4 vCPUs (Intel Xeon 6975P-C).", "Our DFT code, HSE06 single point with band energies (18 atoms, 45 k-points, bands at 2 k-points): 2.7 min on 16 vCPUs (AMD EPYC).", "Our DFT code, r²SCAN single point with band energies (18 atoms, 64 k-points, bands at 4 k-points): 16 s on 4 vCPUs (AMD EPYC).", "Our DFT code, r²SCAN DFPT Γ-point phonons, permittivity and Born charges with their ground state (18 atoms, 48 k-points, further k-points of its own for the field's response): 83 s on 16 vCPUs (AMD EPYC).", "pydefect, finite-size charge corrections, 9 runs: 2 to 3 s each on 4 vCPUs (AMD EPYC), summing to 23 s.", "Our DFT code, r²SCAN single point (72 atoms, 1 k-point, charged cell): 27 s on 16 vCPUs (Intel Xeon).", "Our DFT code, r²SCAN single point (72 atoms, 1 k-point): 39 s on 4 vCPUs (Intel Xeon).", "Its runs, timed or not, include those on the perfect crystal, and any on an element, but not those behind its hull of competing phases."]}}